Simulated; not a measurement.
{"formula": "ScZr2", "space_group": "C2/m", "property": "orbital make-up of the electronic states", "method": {"name": "r²SCAN, with Löwdin's projections of the states", "program": "our DFT code", "known_error": "In our tests on 61 crystals, our DFT code and VASP agreed within 0.05 eV on a centre and 1 point on a share nine times in ten, but another choice of orbitals often changes a share by 10 to 60% of itself, and typically moves a centre by 0.1 eV, or by 0.3 for an early metal's d and 0.7 for a metal's p."}, "notes": ["Our DFT code projects the states on free atoms' orbitals, made orthogonal by Löwdin's method, and our own script averages over energy, so counts and shares are approximate.", "A shell's centre is the mean energy of the middle 80% of its filled states, over all its element's atoms, and its marks are the means around their 10% and 90% points. Its count includes its share of the bonds, so a formally empty shell has one too.", "Energies are from the Fermi level, and states are counted down to −17 eV. A shell may have gaps between its marks, so its centre is a mean and needn't be a level. Weight in a distant band can pull a mark far out, and the centre too.", "Densities of states are of both spins, and are converged to about 5%, except beside narrow peaks and in dips. Those at the Fermi level are averaged over about 0.1 eV, so beside a steep edge they take in its tail.", "The rest of the states lies in shells that aren't named, such as most elements' outer s, or in no orbital, as between the atoms. Most metals' empty p shells aren't projected on, so their neighbours' counts and shares take in part of that weight.", "The d shell of Sc is wide enough to take in part of the neighbours' states, so its weight in the filled states and at the Fermi level can be too high."], "caution": "The crystal's structure or ground state is in some doubt; see the notes after the results.", "values": {"filled_shells": {"Sc 3d": {"electrons_per_atom": 1.8, "centre_eV": -0.93, "lower_mark_eV": -2.2, "upper_mark_eV": -0.2}, "Zr 4d": {"electrons_per_atom": 3.1, "centre_eV": -1.27, "lower_mark_eV": -2.4, "upper_mark_eV": -0.3}}, "states_at_the_fermi_level_per_eV_per_atom": 0.87, "mean_states_per_eV_per_atom_in_ranges_from_the_fermi_level": {"−1.5 to 0 eV": 1.28, "−0.3 to 0 eV": 1.38, "0 to 0.3 eV": 0.73, "0 to 1.5 eV": 1.37}, "shares_at_the_fermi_level_percent": {"Zr 4d": 57, "Sc 3d": 31, "the rest": 12}, "states_at_the_fermi_level_per_eV_per_atom_of_its_element": {"Sc 3d": 0.82, "Zr 4d": 0.75}}, "structure": {"cell": {"a": 11.665, "b": 3.247, "c": 7.716, "beta": 102.99}, "sites": [["Sc", "4i", 0.1355, 0, 0.0211], ["Zr", "4i", 0.1912, 0, 0.6365], ["Zr", "4i", 0.4676, 0, 0.6916]], "relaxed_in": "r²SCAN", "starting_structure": "a calculated one from the Alexandria database"}, "ground_state": {"method": "r²SCAN", "program": "our DFT code", "energy_above_hull_meV_per_atom": 17, "magnetic_order": "none"}, "notes_on_the_results": {"notes": ["Within 1.5 eV of the Fermi level the density of states, per eV and atom and averaged over about 0.1 eV, is highest (2.00) at +1.45 eV. Within 1.5 eV of the Fermi level it is lowest (0.72) at +0.15 eV.", "The remaining notes are on the crystal's structure and ground state.", "Another structure of this formula, one from OQMD in space group Cmcm, lies 9 meV per atom below the crystal."]}, "run_times": {"this_property": ["Our DFT code, r²SCAN single point with density of states (6 atoms, 605 k-points, 3,969-point k-mesh for the density of states): 32 s on 16 vCPUs (Intel Xeon)."]}}